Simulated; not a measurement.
{"formula": "CaRh3Sn2", "space_group": "P6/mmm", "property": "electric field gradients and quadrupole couplings", "method": {"name": "r²SCAN", "program": "dft", "known_error": "In our tests on 74 crystals, 83 quadrupole couplings of various elements lay typically 10% from the measured ones, and within 25% four times in five, though small ones can be far off."}, "notes": ["The gradients are for atoms at rest. Vzz is the tensor's principal value of largest size. A coupling is the size of eQVzz/h, for the isotope's tabulated quadrupole moment Q (Stone, IAEA, INDC(NDS)-0833, 2021).", "Spin–orbit coupling is left out, which can move the gradients at and beside Sn. In our tests it moved some heavy elements' by next to nothing, and Bi's in Bi₂Se₃ by over half."], "caution": "Some of these results are doubtful; see the notes after them.", "values": {"sites": {"Ca": {"Vzz_1e21_V_per_m2": 0.74, "asymmetry": 0.0, "Vzz_axis": "along c", "isotope": "43Ca", "quadrupole_coupling_size_MHz": 0.732, "highest_NQR_line_MHz": 0.157}, "Rh": {"Vzz_1e21_V_per_m2": 5.59, "asymmetry": 0.15}, "Sn": {"Vzz_1e21_V_per_m2": -16.4, "asymmetry": 0.0}}}, "structure": {"cell": {"a": 5.829, "c": 4.025}, "sites": [["Ca", "1a", 0, 0, 0], ["Rh", "3g", 0.5, 0, 0.5], ["Sn", "2c", "1/3", "2/3", 0]], "relaxed_in": "r²SCAN", "starting_structure": "a calculated one from the Open Quantum Materials Database"}, "ground_state": {"method": "r²SCAN", "program": "dft", "energy_above_hull_meV_per_atom": 30, "magnetic_order": "none"}, "notes_on_the_results": {"notes": ["At Rh and Sn, a coarser mesh of k-points may change the gradient by up to a quarter, or by 0.04 × 10²¹ V/m² where it is small.", "The remaining notes are on the crystal's structure and ground state.", "The crystal lies 30 meV per atom above another structure of this formula, one from Alexandria in space group P6mm."]}, "run_times": {"this_property": ["r²SCAN single point with electric field gradients, 2 runs (6 atoms): 15 s (1,936 k-points) and 25 s (3,920 k-points) on 4 vCPUs (AMD EPYC)."]}}